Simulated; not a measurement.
{"formula": "C6H7NO2S", "space_group": "Pc", "property": "point defect", "of": {"defect": "O vacancy", "site": ["O", "2a", 0.6674, 0.152, 0.2632]}, "method": {"name": "HSE06 supercell at one k-point, with the atoms held where r²SCAN+rVV10 left them after a search in PBEsol, and corrected for its size", "program": "VASP 6.6.1, with our DFT code for the band gap and the permittivities, and pydefect 0.10.1 for the correction", "known_error": "Seven anion vacancies' levels were 0.5 eV from measured ones on average."}, "notes": ["The remaining notes are on the crystal's structure and ground state.", "In a crystal of molecules, the gap in r²SCAN+rVV10 was typically 35 to 45% narrower than by G₀W₀ in our tests."], "caution": "Some of these results are doubtful; see the notes after them.", "structure": {"cell": {"a": 8.065, "b": 4.902, "c": 8.644, "beta": 108.08}, "sites": [["C", "2a", 0, 0.0329, 0], ["C", "2a", 0.0053, 0.4161, 0.8229], ["C", "2a", 0.1729, 0.0831, 0.0884], ["C", "2a", 0.1783, 0.4634, 0.9124], ["C", "2a", 0.2614, 0.2991, 0.0449], ["C", "2a", 0.918, 0.2006, 0.8684], ["H", "2a", 0.2486, 0.3701, 0.379], ["H", "2a", 0.2391, 0.0484, 0.6898], ["H", "2a", 0.3959, 0.3391, 0.1143], ["H", "2a", 0.5999, 0.4838, 0.8774], ["H", "2a", 0.5978, 0.1863, 0.974], ["H", "2a", 0.9294, 0.1362, 0.5303], ["H", "2a", 0.9385, 0.4559, 0.2203], ["O", "2a", 0.6532, 0.275, 0.607], ["O", "2a", 0.6674, 0.152, 0.2632], ["N", "2a", 0.5797, 0.2784, 0.8643], ["S", "2a", 0.6962, 0.1388, 0.7622]], "relaxed_in": "r²SCAN+rVV10", "starting_structure": "a measured one from the Crystallography Open Database"}, "values": {"host_band_gap_eV": 4.92, "stable_charges": [0], "transition_levels": []}, "ground_state": {"method": "r²SCAN+rVV10", "program": "our DFT code", "energy_above_hull_meV_per_atom": 222, "magnetic_order": "none"}, "notes_on_the_results": {"notes": ["Charges from +2 to −2 were calculated, in a supercell of 68 atoms whose images lie 9.4 Å apart. There, at one mean-value k-point, away from Γ, VASP relaxed nine defect structures with PBEsol, and then, with r²SCAN+rVV10, the best at each charge that the defect held. A relaxation stops, often at its first step in the second functional, once it is predicted to gain under 4 meV more in the first or 8 meV in the second, and that gain is counted. One that runs out of steps may have up to 50 meV left. The size correction (after Kumagai and Oba) uses a static permittivity of 3.2 to 4.6 by axis. Of two sites it is on the one that is lowest at a charge of 0, by 0.05 eV in PBEsol. Its other charges were started only there, and on another site its levels may differ.", "VASP then ran HSE06 on two of the defect's structures and on the perfect cell, with the atoms held. Those are the states that were stable in r²SCAN or might become so, and the hybrid hasn't tested any other charge. The valence-band top is the perfect cell's highest level, moved by r²SCAN's step from its k-point to the true top, and the gap of 4.9 eV is HSE06's by our DFT code.", "The defect is neutral at every Fermi level, with no level found in the gap. No positive state was found to be stable in the gap (though the crossing (+1/0) lies only 0.11 eV inside the valence band). No negative state was found to be stable in the gap.", "Counting from the valence-band top, the study from r²SCAN+rVV10's energies, in the same gap, has (+1/0) at 0.08 eV. Not all of that study's levels are settled.", "At a charge of 0, its nearest S (at first 1.44 Å away) moves about 0.35 Å inwards.", "At a charge of +1, HSE06 leaves a force of 1.1 eV/Å, net of any in the perfect cell, on an atom of a localised state that misses being stable by 0.11 eV, so that state might gain up to some tenths of an eV by relaxing.", "HSE06 often makes so wide a gap too narrow, by a few tenths of an eV or, in the widest, by over 2 eV, so levels may lie further from one edge or both than is given, and one just inside the true gap may be missed.", "The remaining notes are on the crystal's structure and ground state.", "The crystal's relaxation moved far from the starting structure.", "Its volume ends 8% smaller and its cell's b ends 11% shorter than in the measured structure from which it began. The calculation leaves out thermal and zero-point expansion.", "Another structure of this formula, a measured one (COD 2018597) in space group P2_1/c, made of separate C₆H₇O₂NS molecules whose atoms are bonded differently, lies 58 meV per atom below the crystal."]}, "run_times": {"this_property": ["Our DFT code, r²SCAN single point (34 atoms, 32 k-points): 18 s on 4 vCPUs (Intel Xeon).", "Our DFT code, r²SCAN single point (34 atoms, 120 k-points): 14 s on 16 vCPUs (Intel Xeon).", "Our DFT code, r²SCAN single point with band energies, 4 runs (34 atoms): from 10 s (54 k-points, bands at 4 k-points) to 28 s (32 k-points, bands at 90 k-points) on 16 vCPUs (Intel Xeon), summing to 68 s.", "Our DFT code, HSE06 single point with band energies (34 atoms, 16 k-points, bands at 3 k-points): 93 s on 16 vCPUs (Intel Xeon).", "Our DFT code, r²SCAN DFPT Γ-point phonons, permittivity and Born charges with their ground state (34 atoms, 32 k-points, further k-points of its own for the field's response): 2.0 min on 16 vCPUs (Intel Xeon).", "pydefect, finite-size charge corrections, 10 runs: 2 to 3 s each on 4 vCPUs (AMD EPYC), summing to 21 s.", "Its runs, timed or not, include those on the perfect crystal, and the semilocal search for the defect's structures."]}}